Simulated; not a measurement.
{"formula": "CuMgPu2O8", "space_group": "Cmmm", "property": "magnetic ground state among collinear orders", "method": {"name": "r²SCAN", "program": "dft", "known_error": "On compounds of Ce, Yb and the actinides in our tests, it told rightly whether a magnet has a net moment or is an antiferromagnet in 29 of 41, and gave moments to 30 of 43 that have no magnetic order."}, "notes": ["The moments are spins alone, and a site's is that within a sphere whose radius is about 0.4 of its atom's shortest bond.", "A label such as O1 counts that element's sites, in the structure's order.", "The values with spin–orbit coupling rest on a further run, with no atom moved and the spins started along c. All the others leave it out. A small change in an actinide's spin doesn't show that the coupling matters little.", "A partly filled 5f shell has several states in r²SCAN, and a calculation can end in one that is up to 0.1 eV per atom above the lowest, with another gap and another ranking of the magnetic orders.", "The moments on plutonium are the spins alone, without the orbital moment, which opposes the spin and is usually as large or larger. The real moments on plutonium, and their order, may be quite different, or they may vanish.", "r²SCAN puts the filled 5f levels of plutonium too high and the empty ones too low, so the real gap may be much wider than r²SCAN's, as it was by 1.5 to 2 eV in our tests of three dioxides."], "caution": "Some of these results are doubtful; see the notes after them.", "values": {"magnetic_order": "ferrimagnetic", "kind_of_order_is_decided_in_this_method": false, "net_moment_μB_per_formula_unit": 3.0, "magnetisation_T": 0.24, "site_moments_μB": {"Cu": -0.68, "Pu": 1.91, "O1": -0.16, "O2": -0.09, "O3": -0.15}, "with_spin_orbit": {"sizes_of_spin_moments_μB": {"Cu": 0.68, "Pu": 1.75, "O": 0.12}, "net_spin_moment_μB_per_formula_unit": 2.77}, "without_it_on_the_same_k_points": {"sizes_of_spin_moments_μB": {"Cu": 0.68, "Pu": 1.91, "O": 0.14}, "net_spin_moment_μB_per_formula_unit": 3.0}, "list_of_orders": [{"order": "spins opposed in none of the Pu–Pu pairs at 3.46 Å, half of the Cu–Pu pairs at 3.67 Å and half of the Cu–Cu pairs at 4.58 Å", "energy_meV_per_magnetic_atom": -16.6}, {"order": "spins opposed in none of the Pu–Pu pairs at 3.46 Å, half of the Cu–Pu pairs at 3.67 Å and all of the Cu–Cu pairs at 4.58 Å", "energy_meV_per_magnetic_atom": -2.8}, {"order": "the ground state's order (spins opposed in none of the Pu–Pu pairs at 3.46 Å, all of the Cu–Pu pairs at 3.67 Å and none of the Cu–Cu pairs at 4.58 Å)", "energy_meV_per_magnetic_atom": 0}, {"order": "spins opposed in all of the Pu–Pu pairs at 3.46 Å, half of the Cu–Pu pairs at 3.67 Å and half of the Cu–Cu pairs at 4.58 Å", "energy_meV_per_magnetic_atom": 33}]}, "structure": {"cell": {"a": 6.472, "b": 6.465, "c": 6.937}, "sites": [["Cu", "2a", 0, 0, 0], ["Mg", "2d", 0, 0, 0.5], ["Pu", "4l", 0, 0.5, 0.2505], ["O", "4i", 0, 0.295, 0], ["O", "4j", 0, 0.3041, 0.5], ["O", "8o", 0.2072, 0, 0.253]], "relaxed_in": "r²SCAN", "starting_structure": "a calculated one from the Alexandria database"}, "ground_state": {"method": "r²SCAN", "program": "dft", "energy_above_hull_meV_per_atom": 49}, "notes_on_the_results": {"notes": ["By their coarse meshes of k-points, the list's energies can be several meV off.", "The magnetic order is undecided, since the lowest states are too close to rank with confidence. One of them has opposed spins and no net moment, and the values are for another. Spins are parallel out to 3.47 Å, and opposed in all of the Cu–Pu pairs at 3.67 Å and in none of the Cu–Cu pairs at 4.57 Å.", "This is the lowest state found from 14 collinear starts. The list's distances and energies, per Cu or Pu atom, are from rougher runs with fewer k-points, on the structure to which parallel spins first relaxed. With the two compared states relaxed and with the full k-points, the lowest of them no longer lies lower. Some spins of a parallel start turned over by themselves, so there is no relaxed parallel state to compare with. The gap depends on the order: in r²SCAN and on the same k-points, another state, with opposed spins and no net moment, has a gap that is 0.43 eV wider. The list leaves out further states, from +8.2 up.", "The state that parallel spins led to gains 25 meV per Cu or Pu atom by a distortion that changes the crystal's symmetry, to which an opposed order led. Much of that gain may come from another filling of the f orbitals, and not from the atoms' moves.", "A distortion to a lower symmetry strains the crystal by up to 0.7% and shifts atoms by up to 0.08 Å, which is averaged out in the structure that is given."]}}